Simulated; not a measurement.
{"material": "amorphous Hf₅₄Ti₃₃La₁₃ oxide", "family": "amorphous high-κ oxides", "design": {"base": "Hf", "second": "Ti", "second_percent": 33, "third": "La", "third_percent": 13, "fourth": null, "fourth_percent": 0, "nitrogen": 0}, "nominal_atomic_percent": {"Hf": 18.4, "La": 4.43, "O": 65.93, "Ti": 11.24}, "method": "One cell of this glass, which learned potentials quenched from the melt and DFT then relaxed. One cell's values scatter about the glass's. Springs kept the hot anions from pairing. So fast a quench leaves more disorder than a real glass has, and the composition may really crystallise or unmix. VASP then calculated the cells in r²SCAN+rVV10 at one k-point, without spin. A cell counts as relaxed if no force is over 0.15 eV/Å. A learned potential proposes how the ions follow a strain or a field, and directions in which it slides are pinned. That can leave one cell's modulus a fifth too high. The moduli are Voigt's averages, an upper bound. Neighbours are counted within 1.32 times the cation's usual distance to its three nearest anions, and their means are over the cations. The mean bond length averages each kind of bond's median. The formation energy is from the elements' crystals and molecules, whose runs had their own cutoff and k-meshes, with no correction. The electrons' responses are plain r²SCAN's. The spectrum is of independent electrons on a finer mesh, with the empty bands raised by HSE06's shift. Tauc's line is fitted where α is 30,000 to 200,000 per cm, and no gap is given where it ends well below the cells' lowest transitions. The index is at 633 nm, from ε∞ in a finite field, with that spectrum's dispersion.", "check_against_measurements": {"summary": "Against measurements on dense films and bulk glasses of oxides and oxynitrides, this method's mean error, and its root-mean-square error in a change, were: density 1% low and 5% (45 cases); Young's modulus 18% low and 21% (29 cases); index 1% high and 3% (34 cases); dielectric constant κ 3% low and 37% (76 cases); Tauc gap 13% low and 23% (31 cases, and 1 with no value). Over amorphous materials of all sorts, they were 1% high and 2% for 50 bond lengths, and 1% high and 13% for 53 coordination numbers. No formation energy or thermal conductivity was compared.", "properties": {"density": {"bar": "met", "least_change_taken_as_resolved": "12%"}, "Young's modulus": {"bar": "missed, with an error in a change of 21% (23% among films), against a bar of 11% and 64% for predicting no change", "least_change_taken_as_resolved": "26%"}, "refractive index": {"bar": "missed, with an error in a change of 4.1% among films, against a bar of 3.5% and 19% for predicting no change", "least_change_taken_as_resolved": "7%"}, "dielectric constant κ": {"bar": "missed, with an error in a change of 37% (45% among films), against a bar of 15% and 90% for predicting no change", "least_change_taken_as_resolved": "57%"}, "Tauc gap": {"bar": "missed, with an error in a change of 23%, against a bar of 9% and 39% for predicting no change", "least_change_taken_as_resolved": "26%"}, "mean bond length": {"bar": "missed, with an error in a change of 2.7% among films, against a bar of 2% and 22% for predicting no change", "least_change_taken_as_resolved": "4%"}, "mean coordination number": {"bar": "missed, with an error in a change of 13% (15% among films), against a bar of 10% and 69% for predicting no change", "least_change_taken_as_resolved": "17%"}}}, "atoms_in_the_cell": {"Hf": 18, "La": 4, "O": 64, "Ti": 11}, "density_g_per_cm3": 7.567, "youngs_modulus_gpa": 140.755, "mean_coordination": 6.424, "mean_bond_length_angstrom": 2.135, "formation_energy_ev_per_atom": -3.632, "bulk_modulus_gpa": 125.019, "shear_modulus_gpa": 53.627, "failures": [], "structure_from_the_learned_potential": {"cubic_cell_side_angstrom": 10.548, "positions_angstrom": {"Hf": [[0.778, 6.71, 4.761], [4.079, 6.382, 10.254], [3.103, 2.642, 6.713], [0.892, 6.12, 0.743], [0.179, 1.025, 2.655], [6.627, 8.964, 9.909], [6.863, 3.048, 6.479], [10.07, 3.343, 10.029], [4.905, 0.993, 4.322], [2.938, 3.626, 3.206], [5.087, 0.564, 8.17], [8.133, 6.01, 5.128], [5.213, 5.901, 6.85], [6.473, 9.147, 2.893], [8.358, 0.837, 8.548], [3.816, 6.697, 3.469], [0.853, 8.248, 8.191], [6.531, 3.658, 9.812]], "La": [[10.22, 2.694, 5.933], [7.807, 6.161, 1.148], [2.743, 9.432, 0.872], [8.738, 9.496, 5.364]], "O": [[6.252, 4.802, 5.25], [4.555, 7.218, 5.42], [8.081, 2.263, 10.223], [0.134, 8.628, 4.129], [1.401, 3.836, 7.186], [4.732, 2.397, 2.749], [0.703, 4.947, 9.556], [8.232, 1.474, 6.463], [7.281, 7.157, 9.397], [6.797, 0.728, 1.809], [1.671, 9.047, 6.464], [7.028, 3.486, 1.598], [0.465, 10.115, 1.005], [1.531, 6.612, 6.935], [5.322, 7.595, 2.625], [10.062, 4.907, 4.783], [9.614, 7.193, 5.805], [2.396, 3.86, 1.266], [10.016, 2.001, 1.029], [2.437, 7.96, 4.233], [8.506, 10.079, 10.159], [9.016, 10.372, 2.574], [6.513, 2.46, 4.474], [10.099, 10.121, 7.945], [6.604, 2.044, 8.345], [2.847, 6.7, 1.479], [6.929, 9.944, 8.093], [9.724, 7.165, 8.441], [1.855, 7.247, 9.731], [7.675, 7.812, 4.033], [0.903, 3.008, 3.317], [3.554, 10.134, 5.079], [2.439, 5.278, 4.231], [9.983, 7.527, 0.785], [1.842, 9.865, 9.143], [4.811, 8.211, 10.463], [5.743, 5.379, 0.14], [8.444, 4.381, 6.673], [0.038, 0.545, 4.726], [8.383, 4.748, 9.553], [4.035, 6.671, 8.244], [7.937, 5.034, 3.297], [5.372, 0.133, 10.15], [3.161, 2.302, 4.728], [1.536, 1.289, 6.824], [6.138, 4.446, 7.982], [3.526, 1.797, 8.537], [1.918, 0.046, 3.015], [0.418, 6.027, 2.809], [3.698, 4.545, 6.759], [6.472, 10.24, 4.595], [5.02, 1.691, 6.383], [3.263, 4.55, 9.469], [3.163, 1.173, 0.826], [4.672, 10.284, 2.532], [7.141, 6.771, 6.809], [4.709, 4.853, 3.076], [1.321, 2.232, 9.766], [9.023, 2.548, 3.236], [4.348, 9.385, 7.527], [4.931, 2.734, 0.058], [9.931, 2.134, 8.353], [7.473, 8.52, 1.217], [9.848, 4.657, 1.166]], "Ti": [[2.971, 2.855, 10.368], [9.416, 9.319, 1.043], [8.294, 6.156, 8.23], [2.139, 5.238, 8.038], [6.273, 3.903, 3.383], [1.003, 0.802, 8.464], [10.031, 4.256, 3.037], [1.463, 9.798, 4.593], [8.122, 1.96, 1.64], [4.998, 1.222, 1.205], [3.521, 8.683, 6.131]]}}, "structure_relaxed_by_dft": {"cubic_cell_side_angstrom": 10.529, "positions_angstrom": {"Hf": [[0.778, 6.681, 4.792], [4.061, 6.389, 10.225], [3.096, 2.625, 6.684], [0.906, 6.098, 0.75], [0.174, 1.003, 2.653], [6.61, 8.98, 9.904], [6.84, 2.995, 6.443], [10.045, 3.352, 10.006], [4.879, 0.976, 4.293], [2.912, 3.616, 3.179], [5.085, 0.578, 8.151], [8.113, 5.982, 5.12], [5.196, 5.87, 6.822], [6.478, 9.127, 2.896], [8.364, 0.831, 8.53], [3.804, 6.682, 3.451], [0.888, 8.265, 8.205], [6.525, 3.669, 9.762]], "La": [[10.188, 2.675, 5.894], [7.76, 6.159, 1.175], [2.776, 9.426, 0.889], [8.708, 9.489, 5.388]], "O": [[6.205, 4.787, 5.209], [4.564, 7.199, 5.396], [8.074, 2.282, 10.191], [0.132, 8.586, 4.196], [1.386, 3.803, 7.14], [4.718, 2.409, 2.735], [0.691, 4.958, 9.514], [8.212, 1.406, 6.443], [7.264, 7.174, 9.387], [6.784, 0.73, 1.803], [1.712, 9.025, 6.482], [7.012, 3.489, 1.579], [0.466, 10.098, 1.013], [1.501, 6.591, 6.937], [5.333, 7.564, 2.616], [10.06, 4.905, 4.777], [9.574, 7.14, 5.867], [2.341, 3.911, 1.245], [10.003, 1.999, 1.022], [2.43, 7.938, 4.23], [8.493, 10.079, 10.148], [9.002, 10.301, 2.595], [6.485, 2.43, 4.448], [10.099, 10.105, 7.936], [6.606, 2.024, 8.327], [2.858, 6.701, 1.488], [6.914, 9.928, 8.087], [9.727, 7.255, 8.511], [1.872, 7.266, 9.755], [7.666, 7.77, 4.023], [0.887, 2.991, 3.304], [3.547, 10.108, 5.068], [2.446, 5.258, 4.231], [9.95, 7.494, 0.819], [1.86, 9.885, 9.144], [4.81, 8.202, 10.449], [5.741, 5.386, 0.096], [8.407, 4.272, 6.561], [0.042, 0.532, 4.72], [8.366, 4.766, 9.498], [4.023, 6.671, 8.207], [7.944, 4.996, 3.293], [5.335, 0.142, 10.14], [3.152, 2.294, 4.699], [1.552, 1.256, 6.801], [6.086, 4.381, 7.925], [3.528, 1.829, 8.526], [1.913, 0.023, 3.026], [0.432, 6.0, 2.813], [3.664, 4.536, 6.743], [6.446, 10.21, 4.597], [4.995, 1.66, 6.36], [3.25, 4.563, 9.452], [3.147, 1.225, 0.856], [4.671, 10.266, 2.521], [7.13, 6.713, 6.818], [4.688, 4.844, 3.028], [1.314, 2.253, 9.737], [8.997, 2.518, 3.226], [4.355, 9.369, 7.523], [4.923, 2.75, 0.05], [9.911, 2.148, 8.323], [7.457, 8.516, 1.21], [9.83, 4.661, 1.154]], "Ti": [[2.967, 2.87, 10.344], [9.405, 9.283, 1.046], [8.313, 6.235, 8.248], [2.131, 5.203, 7.998], [6.238, 3.892, 3.377], [1.011, 0.823, 8.451], [9.998, 4.265, 3.026], [1.476, 9.777, 4.617], [8.112, 1.974, 1.627], [5.004, 1.248, 1.194], [3.55, 8.654, 6.125]]}}, "run_times": ["melt and quench on the learned potential PET-MAD-S 1.6 (with VASP's single points, to correct its pressure), 6 runs (97 to 102 atoms): 6,405 to 11,289 s each on 4 vCPUs (AMD EPYC).", "r²SCAN+rVV10 relaxation in VASP, 6 runs (97 to 102 atoms): 467 to 1,912 s each on 16 vCPUs (AMD EPYC, Intel Xeon).", "r²SCAN response to a field in VASP, 4 runs (97 to 102 atoms): 2,138 to 3,485 s each on 16 vCPUs (AMD EPYC).", "r²SCAN+rVV10 force constants in VASP, 4 runs (97 to 102 atoms): 800 to 1,478 s each on 16 vCPUs (AMD EPYC, Intel Xeon).", "r²SCAN+rVV10 elastic constants in VASP, 6 runs (97 to 102 atoms): 1,364 to 3,909 s each on 16 vCPUs (AMD EPYC, Intel Xeon).", "HSE06 levels in VASP, 4 runs (97 to 102 atoms): 436 to 562 s each on 16 vCPUs (AMD EPYC).", "r²SCAN optical spectrum in VASP, 4 runs (97 to 102 atoms): 836 to 1,193 s each on 16 vCPUs (AMD EPYC, Intel Xeon)."]}